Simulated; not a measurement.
{"formula": "ScI3", "space_group": "R-3", "property": "large polarons", "method": {"name": "r²SCAN+rVV10, by Fröhlich's model and Feynman's solution of it, from the band masses, the Born charges and the vibrations at Γ, with the response to a field in r²SCAN", "program": "dft", "known_error": "In our tests on six simple semiconductors and halides, the electrons' coupling lay within 20% of the value that follows from measurements in five (listed by Devreese, arXiv:cond-mat/0004497) and was half of it in CuCl (whose measured phonon we took from memory), and holes, edges of d or f bands and compounds of Pb, Bi or Po weren't tested."}, "notes": ["Spin–orbit coupling is left out. Where an edge is made of the levels of I, other than s levels, it can change that carrier's mass severalfold, and the other values change with the mass.", "Masses are in electron masses, at the polar phonons' energy from each band edge, and α is the Fröhlich coupling. The model leaves out short-range forces, which can trap a carrier whatever its α.", "Here k is in the reciprocal vectors of the cell that is given.", "The remaining notes are on the crystal's structure and ground state.", "The gap of a halide in r²SCAN+rVV10 is typically 25 to 35% too narrow, by our tests.", "With spin–orbit coupling a gap in r²SCAN+rVV10 is usually too narrow, so it needn't be nearer the real one than the gap without."], "structure": {"cell": {"a": 7.173, "c": 20.402}, "sites": [["Sc", "6c", 0, 0, 0.1664], ["I", "18f", 0.0007, 0.3459, 0.4182]], "relaxed_in": "r²SCAN+rVV10", "starting_structure": "a calculated one from the Materials Cloud three-dimensional crystals database, as copied in the data set Massive Atomic Diversity"}, "values": {"electron_frohlich_coupling": 2.95, "electron_polaron_binding_meV": 83, "electron_polaron_mass_m_e": 5.5, "hole_frohlich_coupling": 2.03, "hole_polaron_binding_meV": 56, "hole_polaron_mass_m_e": null, "mean_longitudinal_polar_phonon_meV": 27}, "ground_state": {"method": "r²SCAN+rVV10", "program": "dft", "energy_above_hull_meV_per_atom": 0, "magnetic_order": "none"}, "notes_on_the_results": {"notes": ["ε∞ is 4.94 and ε₀ is 8.37, and 1/ε∞ − 1/ε₀, as a mean over directions, is 0.0789. The longitudinal polar modes that screen most lie between 24 and 33 meV.", "Electrons, at the zone-boundary point k = (0.5, 0, 0.5): the conductivity mass is 2.2, and α uses ⟨√m⟩² = 2.9. Summed over the polar modes, α is 2.95, and with a mean phonon of 27 meV the length √(ħ/2mω) is 6.9 Å. The polaron is bound by 83.0 meV, and its mass is 5.5. With the band's anisotropy, the coupling adds to the polaron's mass, to first order, as α = 4.41 would in a round band. By direction and band, the masses run from about 0.89 to 16 or more, so one mass stands for them only roughly. The band is no ellipsoid, and by a rough estimate its warping could change the polaron's mass by a tenth to a fifth.", "Holes, at Γ: the conductivity mass is 0.98, and α uses ⟨√m⟩² = 1.2, over 3 bands. Summed over the polar modes, α is 2.03, and with a mean phonon of 27 meV the length √(ħ/2mω) is 10.7 Å. The polaron is bound by 56.4 meV, and its mass is 1.5. With the band's anisotropy, the coupling adds to the polaron's mass, to first order, as α = 2.35 would in a round band. The bands' mixing, which is left out, would make the polaron heavier. By direction and band, the masses run from about 0.26 to 4.7 or more, so one mass stands for them only roughly. The band is no ellipsoid, and by a rough estimate its warping could change the polaron's mass by over a fifth. So the polaron's mass counts as no value.", "Each band within 0.12 eV of an edge is calculated out to 0.4 Å⁻¹ from it, and interpolated smoothly between the calculated directions. The conductivity mass is from the carriers' mean squared speed in those bands, by Boltzmann's weights. Their kT is set to two fifths of the phonons' energy, so that a parabolic band's current would be carried at that energy.", "For the coupling and the range of masses, a band is taken as a parabola in each direction, which understates α and the polaron's mass where it flattens further out. Where it doesn't reach the phonons' energy, the parabola is fitted where it comes nearest to that, and is rough. In the coupling, a split-off band counts by its Boltzmann factor at 300 K, or is left out if it's over 0.04 eV away and flat in some direction. A polaron's mass is the conductivity mass times the factor that Feynman's whole solution gives for the ellipsoid that best fits its band."]}, "run_times": {"this_property": ["r²SCAN+rVV10 finite-difference Γ-point phonons with their ground state (8 atoms, 4×4×4 k-mesh): 36 s on 16 vCPUs (AMD EPYC).", "r²SCAN DFPT permittivity and Born charges with their ground state (8 atoms, 4×4×4 k-mesh, further k-points of its own for the field's response): 17 s on 16 vCPUs (AMD EPYC).", "r²SCAN+rVV10 single point with band energies, 2 runs (8 atoms, 50 k-points): 8 s (bands at 77 k-points) and 14 s (bands at 189 k-points) on 16 vCPUs (AMD EPYC).", "r²SCAN+rVV10 single point with band energies (8 atoms, 50 k-points, bands at 190 k-points): 78 s on 4 vCPUs (Intel Xeon).", "Together these used 25 vCPU-minutes."]}}